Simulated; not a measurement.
{"formula": "La2Pt9Al", "space_group": "Cmmm", "property": "relaxed structure and formation energy", "method": {"name": "r²SCAN", "program": "our DFT code", "known_error": "On alloys and other crystals with few anions or none in our tests, it missed measured formation enthalpies by 0.05 eV per atom and volumes by 1.5% on average. Its competing phases and elements may have used any of our builds. Put on one zero, their energies agreed within 0.13 meV per atom in nine of ten, but about one magnetic run in fifty ended in another state."}, "notes": ["A learned potential took the relaxation's first steps, and DFT finished it. No distortion of lower symmetry was looked for, except any that an order of spins or orbitals brings, so the crystal may be unstable against one.", "The values with spin–orbit coupling rest on a further run, with no atom moved. All the others leave it out. In our tests on six compounds, our DFT code and VASP differed by 0.01 eV per atom on average in the coupling's effect on the formation energy.", "The hull is built from a list of measured and predicted phases of these elements, in the same method. Most of those were relaxed by a learned potential and then loosely by DFT, which in a few left the potential's cell as it was.", "In our tests the cohesive energies of 22 transition metals missed by 0.4 eV per atom on average, and a compound carries its elements' errors in proportion.", "The states at the Fermi level are averaged over about 0.1 eV.", "A label such as Pt1 counts that element's sites, in the structure's order.", "The formation energy is relative to double hcp La, fcc Pt and fcc Al.", "Our list of phases has no other structure of this formula, so none was compared."], "structure": {"cell": {"a": 5.525, "b": 9.125, "c": 8.823}, "sites": [["La", "4k", 0, 0, 0.2363], ["Pt", "2b", 0.5, 0, 0], ["Pt", "4e", 0.25, 0.25, 0], ["Pt", "4f", 0.25, 0.25, 0.5], ["Pt", "8n", 0, 0.3376, 0.2555], ["Al", "2c", 0.5, 0, 0.5]], "relaxed_in": "r²SCAN", "before_relaxation": {"source": "a guess, made by putting other elements into another crystal's structure, and relaxing or resizing it with learned potentials", "space_group": "Cmmm", "cell": {"a": 5.527, "b": 9.137, "c": 8.837}, "sites": [["La", "4k", 0, 0, 0.2358], ["Pt", "2b", 0.5, 0, 0], ["Pt", "4e", 0.25, 0.25, 0], ["Pt", "4f", 0.25, 0.25, 0.5], ["Pt", "8n", 0, 0.3397, 0.2556], ["Al", "2c", 0.5, 0, 0.5]]}}, "values": {"formation_energy_eV_per_atom": -0.967, "energy_above_hull_meV_per_atom": 0, "cohesive_energy_eV_per_atom": 6.18, "band_gap_eV": 0.0, "states_at_fermi_level_per_eV_per_atom": 0.48, "unenhanced_sommerfeld_coefficient_mJ_per_K2_per_mol_of_atoms": 1.12, "density_g_per_cm3": 15.38, "volume_Å3_per_atom": 18.53, "magnetic_order": "none", "formation_energy_with_spin_orbit_eV_per_atom": -0.935, "band_gap_with_spin_orbit_eV": 0.0, "states_at_fermi_level_with_spin_orbit_per_eV_per_atom": 0.5, "dimensions_of_bonding": 3, "is_polar": false, "nearest_neighbours_Å": {"Pt–Al": 2.62, "Pt–Pt": 2.67, "La–Pt": 3.09}, "neighbours": {"La": "16 Pt at 3.09 to 3.54 Å and 2 Al at 3.61 Å", "Pt1": "8 Pt (4 at 2.67 and 4 at 2.70 Å) and 4 La at 3.46 Å [icosahedron]", "Pt2": "8 Pt (2 at 2.67 and 6 at 2.76 Å) and 4 La at 3.38 Å [icosahedron]", "Pt3": "2 Al at 2.67 Å, 6 Pt (4 at 2.68 and 2 at 2.76 Å) and 4 La at 3.54 Å [distorted icosahedron]", "Pt4": "1 Al at 2.62 Å, 8 Pt at 2.68 to 3.19 Å and 3 La (1 at 3.09 and 2 at 3.14 Å)", "Al": "8 Pt (4 at 2.62 and 4 at 2.67 Å) and 4 La at 3.61 Å [icosahedron]"}, "lowest_mixture_of_other_formulas": [{"formula": "LaPt5", "space_group": "P6/mmm", "share_of_atoms": 0.5, "formation_energy_eV_per_atom": -0.83, "structure_is_from": "the Materials Project"}, {"formula": "LaPt4Al", "space_group": "Cmmm", "share_of_atoms": 0.5, "formation_energy_eV_per_atom": -1.096, "structure_is_by_analogy": true}], "energy_above_that_mixture_meV_per_atom": -3}, "notes_on_the_results": {"notes": ["The relaxed crystal is itself among the listed phases, one built by analogy with a form of La₂Ni₉Al.", "No lower state came from starting with parallel spins."]}, "run_times": {"relaxation_and_ground_state": ["The learned potential PET-MAD, first guess at the structure, which DFT may not use (12 atoms): 12 s on 4 vCPUs (Intel Xeon).", "Our DFT code, r²SCAN single point, 5 runs (12 atoms): from 13 s (48 k-points, spin-polarised) to 32 s (384 k-points) on 4 vCPUs (AMD EPYC), summing to 1.7 min.", "Our DFT code, r²SCAN relaxation (12 atoms, 180 k-points, 6 steps): 12 s on 16 vCPUs (AMD EPYC).", "Our DFT code, r²SCAN single point with band energies (12 atoms, 180 k-points, bands at 188 k-points): 14 s on 16 vCPUs (AMD EPYC).", "Our DFT code, r²SCAN single point with density of states (12 atoms, 108 k-points, 864-point k-mesh for the density of states): 11 s on 16 vCPUs (AMD EPYC).", "Our DFT code, r²SCAN+SOC single point with density of states (12 atoms, 108 k-points, 864-point k-mesh for the density of states): 32 s on 16 vCPUs (AMD EPYC).", "Together these used 26 vCPU-minutes."]}}